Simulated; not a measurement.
{"formula": "Bi3As", "space_group": "Pmm2", "property": "optical response and colour of a metal", "method": {"name": "r²SCAN+rVV10", "program": "dft", "known_error": "In our tests on 21 metals, its reflectance near 633 nm missed the measured one by 4 percentage points in the median, but by 19 to 28 in copper, TiN and AuAl₂, and in an earlier test by 38 in VN."}, "notes": ["The spectrum is that of independent particles, without local fields or spin–orbit coupling. The free electrons' damping isn't calculated, but taken as 0.1 eV. The transitions between bands are smeared by 0.1 eV, and their lifetimes, which would smooth peaks and dips, are left out.", "A reflectance is a flat surface's at normal incidence, and the colour is that of its mirror reflection in daylight. They and ε are means over polarisations. The film is free-standing and has that mean ε, and the sunlight is AM1.5G. The sphere is far smaller than the wavelength, and a value for a range is a mean over photon energy.", "The lowest plasmon is taken as the first energy at which ε₁ rises through zero with an ε₂ under 2, or under 5 if that zero is sharp. The strongest peak of energy loss can lie far higher. Over 8 eV ε₁ often grazes zero, so the plasmon can be many eV wide, and another zero could have counted. Its energy hasn't been tested against measurement."], "caution": "The crystal's structure or ground state is in some doubt; see the notes after the results.", "values": {"unscreened_plasma_energy_of_free_electrons_eV": 2.05, "least_unscreened_plasma_energy_over_polarisations_eV": 1.08, "polarisation_of_plasmon_and_onset": "along b", "lowest_plasmon_eV": 14.24, "interband_onset_eV": null, "reflectance_percent": {"450 nm": 75, "550 nm": 76, "633 nm": 73, "650 nm": 72}, "permittivity_at_633_nm": {"ε1": -7.5, "ε2": 42}, "interband_ε2": {"0.5 eV": 101, "0.75 eV": 84, "1 eV": 67, "1.25 eV": 49, "1.5 eV": 43, "2 eV": 41, "3 eV": 12, "5 eV": 4.0}, "plasmonic_quality_−ε1/ε2_at_633_nm": 0.18, "colour_CIELAB": {"L*": 90, "a*": -2, "b*": 0, "C*": 2}, "sunlight_absorbed_by_an_opaque_piece_percent": 29, "daylight_through_a_10_nm_film_percent": 11, "width_of_hyperbolic_range_eV": 0.03, "absorption_of_a_small_sphere_in_water_um2_per_um3": {"400 to 700 nm": 8.0, "700 to 1350 nm": 2.0}, "mean_interband_ε2_from_800_to_2500_nm": 67}, "structure": {"cell": {"a": 4.287, "b": 6.219, "c": 4.833}, "sites": [["Bi", "1a", 0, 0, 0], ["Bi", "1b", 0, 0.5, 0.1226], ["Bi", "1c", 0.5, 0, 0.5674], ["As", "1d", 0.5, 0.5, 0.4986]], "relaxed_in": "r²SCAN+rVV10", "starting_structure": "a calculated one from the Alexandria database"}, "ground_state": {"method": "r²SCAN+rVV10", "program": "dft", "energy_above_hull_meV_per_atom": 66, "magnetic_order": "none"}, "notes_on_the_results": {"notes": ["The free electrons' plasma energy is 2.05 eV (1.2 along a, 3.2 along b and 1.1 along c). The plasmon is given for light polarised along b, where the crystal conducts best. That polarisation's ε₁ first rises through zero at 0.17 eV, but with an ε₂ of 246 that is too damped to count as a plasmon. The lowest zero that is sharp, or has little loss, is the plasmon at 14.24 eV.", "Up to 8 eV, the mean ε₂ of the transitions between bands has local peaks of 102 at 0.5 eV and 4.9 at 5.7 eV. For light polarised along b, the ε₂ of the transitions between bands is already over 1 at 0.3 eV, the lowest energy that is looked at, so no onset is given. A clear window, in which it stays under 1 just above the plasmon, is looked for only where the plasmon lies under 5 eV.", "At 633 nm, by axis, ε is −2.9 + 47i along a, −33 + 21i along b and 14 + 56i along c. Depending on the polarisation, it reflects 67% along a, 84% along b and 66% along c, a contrast of 18 points.", "The absorption of a small sphere of it in water has no strong, clear peak between 0.5 and 5 eV, but rises to 123 μm² per μm³ by 5 eV. The sphere's plasmon needs ε₁ near −3.5 and a small ε₂.", "From 0.69 eV to 2.06 eV, ε₁ is negative for one polarisation and positive for another, and that is the widest of several such stretches. But to count as hyperbolic it has to be larger in size than ε₂ in both, and no such range is 0.05 eV wide. Within that stretch it comes nearest at 1.30 eV, where ε is 29 + 52i along a, −63 + 62i along b and 30 + 29i along c.", "The remaining notes are on the crystal's structure and ground state.", "Another structure of this formula, one built by analogy with a form of Bi₃Sb, in space group R3m, lies 27 meV per atom below the crystal."]}, "run_times": {"this_property": ["r²SCAN+rVV10 single point with independent-particle optics (4 atoms, 480 k-points, 240-point k-mesh for the optics, 67 bands, k·p interpolation between the k-points): 65 s on 4 vCPUs (Intel Xeon)."]}}